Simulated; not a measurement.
{"formula": "BaSr3Sb2O", "space_group": "I4mm", "property": "electronic permittivity and Born charges", "method": {"name": "HSE06 perturbation theory, with the ions held, on the structure from r²SCAN+rVV10", "program": "dft", "known_error": "In our tests of HSE06 on 19 crystals without moments, the electronic permittivity was typically 2% from the measured one, and at worst 35% too low."}, "notes": ["Those differ slightly, which adds to the error of any difference between the runs, and can by itself fail a check.", "The indices and the reflectance, at normal incidence, hold well below the gap and above the vibrations, and the polarisability is by Clausius and Mossotti's relation. A single permittivity is a mean over directions, and the single index and the reflectance follow from the mean electronic permittivity. The principal indices are listed lowest first, and the birefringence is their spread.", "Tensors have x along a and y in the plane of a and b, and a Born tensor is that of the atom at its site's listed position, with a row for each direction of the field. An element's sites are numbered in the structure's order.", "The structure's stability wasn't tested in HSE06.", "The values leave out spin–orbit coupling.", "The remaining notes are on the crystal's structure and ground state.", "Without spin–orbit coupling, a narrow gap in r²SCAN+rVV10 of a compound of Sb, Te, Hg or Tl can be too wide as well as too narrow.", "With spin–orbit coupling a gap in r²SCAN+rVV10 is usually too narrow, so it needn't be nearer the real one than the gap without."], "caution": "Some of these results are doubtful; see the notes after them.", "structure": {"cell": {"a": 5, "c": 17.686}, "sites": [["Ba", "2a", 0, 0, 0], ["Sr", "2a", 0, 0, 0.3366], ["Sr", "4b", 0, 0.5, 0.1767], ["Sb", "2a", 0, 0, 0.5397], ["Sb", "2a", 0, 0, 0.8085], ["O", "2a", 0, 0, 0.1905]], "relaxed_in": "r²SCAN+rVV10", "starting_structure": "a calculated one, made by putting other elements into a structure from the Materials Project or the Crystallography Open Database and relaxing it with the learned potential PET-OMat"}, "values": {"electronic_permittivity": 7.15, "refractive_index": 2.67, "principal_refractive_indices": [2.61, 2.706, 2.706], "birefringence": 0.096, "reflectance_below_the_gap": 0.208, "electronic_polarisability_Å3_per_formula_unit": 35.5, "electronic_permittivity_tensor": [[7.32, 0, 0], [0, 7.32, 0], [0, 0, 6.81]], "born_charges_e": [{"site": "Ba", "mean": 2.4, "tensor": [[2.51, 0, 0], [0, 2.51, 0], [0, 0, 2.17]]}, {"site": "Sr1", "mean": 2.43, "tensor": [[2.49, 0, 0], [0, 2.49, 0], [0, 0, 2.32]]}, {"site": "Sr2", "mean": 2.31, "tensor": [[2.64, 0, 0], [0, 2.05, 0], [0, 0, 2.26]]}, {"site": "Sb1", "mean": -3.22, "tensor": [[-3.35, 0, 0], [0, -3.35, 0], [0, 0, -2.96]]}, {"site": "Sb2", "mean": -3.13, "tensor": [[-3.09, 0, 0], [0, -3.09, 0], [0, 0, -3.22]]}, {"site": "O", "mean": -3.1, "tensor": [[-3.25, 0, 0], [0, -3.25, 0], [0, 0, -2.81]]}]}, "ground_state": {"method": "r²SCAN+rVV10", "program": "dft", "energy_above_hull_meV_per_atom": 0, "magnetic_order": "none"}, "notes_on_the_results": {"notes": ["The field's k-mesh was a little too coarse. So HSE06's response is corrected by two thirds of the change that r²SCAN shows from that mesh to a converged one, since HSE06's electronic permittivity changed by about that share in our tests. Uncorrected, the mean electronic permittivity is 6.94.", "Where the gap without exact exchange is narrow or closed, as it is here, HSE06's electronic permittivity can be far off."]}, "run_times": {"this_property": ["HSE06 single point (7 atoms, 36 k-points): 8 s on 16 vCPUs (AMD EPYC).", "HSE06 DFPT permittivity and Born charges with their ground state (7 atoms, 36 k-points): 8.0 min on 16 vCPUs (AMD EPYC).", "r²SCAN DFPT permittivity and Born charges with their ground state (7 atoms, 36 k-points): 75 s on 4 vCPUs (AMD EPYC).", "r²SCAN DFPT permittivity and Born charges with their ground state (7 atoms, 100 k-points, further k-points of its own for the field's response): 35 s on 16 vCPUs (AMD EPYC).", "Together these used 2.4 vCPU-hours."]}}